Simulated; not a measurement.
{"material": "amorphous Si₄₀Al₃₁Hf₂₉ oxynitride with 50% N", "nominal_atomic_percent": {"Al": 12.52, "Hf": 11.71, "N": 29.81, "O": 29.81, "Si": 16.16}, "how_its_cells_were_made": "The learned potential PET-MAD-S 1.6 cooled 6 melts of about 101 atoms (starting temperature 4200 to 4400 K) at 91 to 98 K/ps, with its pressure corrected to DFT's, to 45% of their starting temperature, and then to 300 K in a few ps. VASP, in r²SCAN+rVV10 without spin, then relaxed each glass's atoms and volume at 0 K. Springs kept the hot anions from pairing. So fast a quench leaves more disorder than a real glass has, and the composition may really crystallise or unmix.", "cell": "Number 1 of 6. One cell's values scatter about the glass's.", "atoms_in_the_cell": {"Al": 13, "Hf": 12, "N": 31, "O": 31, "Si": 17}, "structure": {"method": "A learned potential's quench, last relaxed in r²SCAN+rVV10 by our DFT code.", "cubic_cell_side_angstrom": 10.785, "positions_angstrom": {"Al": [[1.46, 0.48, 7.18], [2.13, 6.32, 9.09], [9.29, 7.09, 2.2], [4.08, 7.34, 3.81], [5.73, 0.2, 0.1], [4.42, 6.17, 10.38], [5.05, 5.19, 5.15], [9.52, 1.8, 0.13], [4.86, 4.38, 7.96], [6.52, 5.9, 2.17], [0.79, 4.3, 7.39], [10.43, 9.66, 8.46], [3.75, 10.44, 5.3]], "Hf": [[7.34, 7.81, 9.09], [8.85, 2.0, 7.58], [6.81, 1.63, 4.84], [9.82, 10.34, 3.34], [6.37, 9.55, 3.4], [8.48, 9.87, 6.14], [6.69, 3.26, 10.03], [8.58, 4.21, 4.17], [2.8, 9.78, 1.97], [8.22, 5.29, 7.32], [1.85, 6.15, 1.28], [5.51, 8.16, 6.38]], "N": [[9.72, 8.87, 4.71], [4.99, 5.66, 3.31], [4.63, 9.72, 0.99], [4.49, 2.99, 2.57], [4.47, 3.88, 6.26], [8.07, 6.18, 3.22], [5.84, 7.24, 10.39], [9.5, 8.81, 9.89], [7.19, 3.08, 3.33], [7.07, 8.26, 5.09], [7.03, 9.31, 7.74], [8.89, 6.38, 8.8], [5.81, 0.67, 3.09], [8.37, 2.24, 9.56], [5.33, 0.6, 9.1], [4.57, 1.43, 5.15], [2.7, 7.72, 2.66], [6.51, 4.4, 0.99], [1.17, 7.42, 5.13], [0.47, 1.98, 10.17], [0.69, 4.43, 0.86], [3.96, 6.71, 5.62], [7.17, 0.94, 6.86], [9.22, 6.36, 5.74], [8.0, 0.03, 4.33], [1.55, 4.48, 8.99], [2.9, 0.57, 3.32], [4.63, 9.06, 4.35], [10.1, 0.37, 7.3], [2.93, 1.75, 7.53], [7.07, 9.61, 0.13]], "O": [[6.18, 7.79, 2.13], [4.02, 5.67, 8.76], [9.9, 3.88, 7.48], [1.27, 10.46, 8.86], [10.4, 4.21, 3.5], [2.13, 2.49, 5.11], [9.03, 6.6, 0.59], [0.13, 0.98, 4.19], [3.04, 1.28, 10.19], [2.39, 4.99, 2.93], [10.15, 8.46, 7.2], [1.48, 10.41, 0.65], [1.33, 2.46, 2.5], [9.38, 0.21, 0.9], [8.23, 3.1, 5.81], [6.66, 4.26, 8.25], [0.89, 9.42, 3.02], [4.82, 10.06, 6.81], [0.23, 6.96, 2.52], [6.87, 5.46, 5.39], [0.62, 6.78, 10.14], [2.03, 7.2, 7.61], [2.91, 7.07, 10.55], [3.79, 5.13, 0.92], [1.68, 5.06, 6.18], [6.52, 6.76, 7.54], [6.18, 1.84, 0.73], [9.57, 2.72, 1.6], [2.14, 10.34, 5.93], [8.92, 8.85, 1.97], [4.67, 3.1, 9.22]], "Si": [[8.74, 9.57, 0.46], [1.58, 1.59, 3.84], [2.3, 6.57, 6.15], [5.8, 8.53, 0.68], [6.08, 10.73, 7.72], [3.53, 2.48, 6.05], [6.17, 2.99, 1.99], [4.37, 1.47, 3.4], [3.96, 1.64, 8.9], [1.21, 7.9, 3.5], [1.54, 0.65, 10.21], [9.83, 7.04, 10.04], [0.1, 3.47, 2.15], [7.83, 6.78, 4.82], [3.88, 4.58, 2.49], [10.36, 7.7, 5.74], [0.94, 3.61, 10.23]]}}, "density": {"method": "The volume that VASP's r²SCAN+rVV10 gave after the learned potential's quench.", "known_error": "It was 4% from the measured density (root mean square) in 45 oxide glasses and dense films.", "g_per_cm3": 5.16}, "thermal_conductivity": {"method": "Calculated by the harmonic theory of Allen and Feldman, in r²SCAN+rVV10 without spin, by our plane-wave PAW DFT code. That relaxed the cell's atoms again at its volume, to 0.003 eV/Å, and found its force constants by perturbation theory, at 500 eV and Γ. They were interpolated to 4×4×4 wavevectors, with the long-ranged forces of the Born charges. A mode's diffusivity sums its couplings to the others by the heat flux, and we gave that sum's delta function a Gaussian's standard deviation of 1.4 meV, which is four spacings of the lower half of the modes. The modes have Bose–Einstein statistics, and the structure is frozen at every temperature. Anharmonicity, the long free paths of sound waves, any electrons' heat and a film's interfaces are left out.", "known_error": "It usually reads low, and it failed its check on films. For about 55 bulk oxide glasses at room temperature, it gave a median 0.8 of the measured value, and 0.65 to 1.1 for eight in ten. About a quarter of those were measured as diffusivities, which we multiplied by our own heat capacities. For 19 oxide and nitride films the median was 0.8 too, but that range was 0.5 to 1.6, and it predicted the changes between one laboratory's films no better than assuming none. In–Zn and In–Ga–Zn oxides read 0.45 to 0.75, and no oxide of Hf or Zr could be checked. Other temperatures are nearly unchecked, and the cold values can be much lower still, as Si₃N₄'s was at 100 K.", "at_300_k_w_per_m_k": 0.833, "along_x_y_and_z_at_300_k_w_per_m_k": [0.803, 0.822, 0.873], "by_temperature_w_per_m_k": {"100 K": 0.356, "150 K": 0.529, "200 K": 0.66, "250 K": 0.759, "300 K": 0.833, "400 K": 0.932, "500 K": 0.992, "600 K": 1.03}}, "dielectric_response": {"method": "Perturbation theory in r²SCAN+rVV10 by our DFT code, on a shifted 2×2×2 mesh, with the ions' part from the harmonic modes at Γ. One soft mode can dominate that part in a cell.", "known_error": "These weren't themselves checked against measurements. In 356 oxide cells both constants were a median 2% above those of a method in VASP, whose static constant erred by about 25% against measured oxides. That one was 1.6 to 1.8 times too high for five of nine films with much La or Zr, and only 0.4 to 0.6 of the four highest measured constants, those of Nb₂O₅, SrTa₂O₆, LaLuO₃ and a bismuth borate.", "electronic_dielectric_constant": 4.01, "static_dielectric_constant": 10.8, "mean_born_charges_e": {"Al": 2.84, "Hf": 4.29, "N": -2.53, "O": -2.1, "Si": 3.24}}, "run_times": ["r²SCAN+rVV10 relaxation, perturbation theory with a field and Allen–Feldman sums in our DFT code (104 atoms): 540 s on 16 vCPUs (AMD EPYC)."]}